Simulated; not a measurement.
{"formula": "CsSrLaBr6", "space_group": "P-31c", "property": "band gap", "method": {"name": "HSE06, without phonons or spin–orbit coupling, but for the values that name the coupling", "program": "dft"}, "notes": ["HSE06's band edges were sought on its k-mesh, at points where the ground state's bands lie at or near their edges, and where its own levels pointed to a narrower gap. So a place that symmetry doesn't fix is usually taken from those bands, and is only rough.", "The change that spin–orbit coupling makes to the gap is from HSE06 made self-consistent with it.", "Coordinates of k are in the reciprocal axes of the conventional cell."], "values": {"band_gap_eV": 5.89, "gap_type": "indirect, but nearly direct", "valence_top_at": "near k = (0.63, −0.27, 0.17)", "conduction_bottom_at": "M", "least_direct_gap_eV": 5.9, "least_direct_gap_at": "near k = (0.63, −0.27, 0.17)", "band_gap_with_spin_orbit_eV": 5.76, "gap_type_with_spin_orbit": "indirect", "valence_top_with_spin_orbit_at": "Γ", "least_direct_gap_with_spin_orbit_eV": 5.8}, "structure": {"cell": {"a": 7.881, "c": 14.411}, "sites": [["Cs", "2b", 0, 0, 0], ["Sr", "2c", "1/3", "2/3", 0.25], ["La", "2d", "2/3", "1/3", 0.25], ["Br", "12i", 0.0085, 0.389, 0.6309]], "relaxed_in": "r²SCAN+rVV10", "starting_structure": "a calculated one from the Alexandria database"}, "ground_state": {"method": "r²SCAN+rVV10", "program": "dft", "energy_above_hull_meV_per_atom": 79, "band_gap_eV": 4.61, "magnetic_order": "none"}, "notes_on_the_results": {"notes": ["At their nearest, the two edges' k-points lie 0.22 Å⁻¹ apart."], "on_the_method": {"known_error": "In our tests on ten ionic halides to which it gave 4 to 6 eV, HSE06 was 1.1 to 2.6 eV narrower than the measured band gap."}}, "run_times": {"this_property": ["HSE06 single point with band energies (18 atoms, 12 k-points, bands at 3 k-points): 63 s on 16 vCPUs (Intel Xeon).", "r²SCAN+SOC single point with band energies (18 atoms, 12 k-points, with a search for the band edges over many further k-points): 29 s on 16 vCPUs (Intel Xeon).", "HSE06+SOC single point with band energies (18 atoms, 12 k-points, bands at 1 k-point): 2.3 min on 32 vCPUs (Intel Xeon).", "r²SCAN single point, 2 runs (18 atoms): 18 s (18 k-points) and 28 s (75 k-points) on 4 vCPUs (Intel Xeon).", "r²SCAN single point with band energies, 2 runs (18 atoms, 18 k-points): 11 s (bands at 30 k-points) and 15 s (bands at 31 k-points) on 16 vCPUs (Intel Xeon).", "Together these used 1.8 vCPU-hours."]}}